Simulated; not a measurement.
{"formula": "C4H3KO4", "space_group": "Pbcm", "property": "relaxed structure and formation energy", "method": {"name": "r²SCAN+rVV10", "program": "dft", "known_error": "On molecular and organic crystals with hydrogen in our tests, none with a Hubbard U, it put 14 formation energies 0.1 eV per atom below their measured enthalpies, and made volumes 5% too small, on average. Its competing phases and elements may have used one too. Put on one zero, their energies agreed within 0.13 meV per atom in nine of ten, but about one magnetic run in fifty ended in another state."}, "notes": ["A learned potential took the relaxation's first steps, and DFT finished it. No distortion of lower symmetry was looked for, except any that an order of spins or orbitals brings, so the crystal may be unstable against one.", "The hull is built from a list of measured and predicted phases of these elements, in the same method. Most of those were relaxed by a learned potential and then loosely by DFT, which in a few left the potential's cell as it was.", "The formation energy leaves out zero-point energy, which matters with so much hydrogen.", "An organic compound can lie far above the hull and still keep, since its bonds change only over high barriers.", "The groups are judged by their atoms' distances, and leave out bonds to metals.", "A label such as H1 counts that element's sites, in the structure's order.", "The formation energy is relative to bcc K, H₂ molecules, graphite and O₂ molecules.", "Our list of phases has no other structure of this formula, so none was compared.", "The gap in r²SCAN+rVV10 is typically 20 to 30% too narrow, by our tests."], "values": {"formation_energy_eV_per_atom": -0.916, "energy_above_hull_meV_per_atom": 183, "cohesive_energy_eV_per_atom": 5.1, "band_gap_eV": 3.38, "gap_is_direct": false, "least_direct_gap_eV": 3.44, "density_g_per_cm3": 1.9, "volume_Å3_per_atom": 11.2, "magnetic_order": "none", "covalent_groups_of_non_metals_per_formula_unit": {"C4H3O4": 1}, "dimensions_of_bonding": 3, "is_polar": false, "nearest_neighbours_Å": {"H–C": 1.08, "H–O": 1.2, "C–O": 1.24, "K–O": 2.77}, "neighbours": {"K": "8 O at 2.77 to 3.00 Å", "H1": "2 O at 1.20 Å (176° apart)", "H2": "1 C at 1.08 Å", "C1": "2 O at 1.24 and 1.29 Å (122° apart) and 1 C at 1.49 Å", "C2": "1 H at 1.08 Å and 2 C at 1.34 and 1.49 Å (C–C–C 130°)", "O1": "1 H at 1.20 Å, 1 C at 1.29 Å and 1 K at 3.00 Å", "O2": "1 C at 1.24 Å and 3 K (1 at 2.77, 1 at 2.79 and 1 at 2.82 Å)"}, "shortest_distances_of_other_pairs_Å": {"K–C": 3.3}, "lowest_mixture_of_other_formulas": [{"formula": "KHCO3", "space_group": "P-1", "share_of_atoms": 0.5, "formation_energy_eV_per_atom": -1.664, "structure_is_from": "the Materials Project"}, {"formula": "H2O", "space_group": "R-3", "share_of_atoms": 0.25, "formation_energy_eV_per_atom": -1.067, "structure_is_from": "the Materials Project"}, {"formula": "C", "share_of_atoms": 0.25}], "energy_above_that_mixture_meV_per_atom": 183}, "measured": ["Measured at 25 K: a = 4.507 Å, b = 7.702 Å and c = 15.921 Å (Malaspina et al., Crystal Growth & Design, 2017; COD 4514128). The relaxed volume is 2.7% smaller. In the measured cell, the relaxed fractional coordinates put every atom within 0.03 Å of its measured place.", "Measured: volume 11.51 Å³/atom (25 K, diffraction).", "Measured: volume 11.52 Å³/atom (15 K, diffraction)."], "structure": {"cell": {"a": 4.429, "b": 7.643, "c": 15.886}, "sites": [["K", "4c", 0.2408, 0.25, 0], ["H", "4d", 0.0002, 0.7077, 0.25], ["H", "8e", 0.4145, 0.5697, 0.6765], ["C", "8e", 0.2177, 0.6027, 0.1474], ["C", "8e", 0.4155, 0.5088, 0.2079], ["O", "8e", 0.0079, 0.7058, 0.1746], ["O", "8e", 0.2643, 0.5802, 0.0711]], "relaxed_in": "r²SCAN+rVV10", "before_relaxation": {"source": "a measured one from the Crystallography Open Database", "space_group": "Pbcm", "cell": {"a": 4.507, "b": 7.702, "c": 15.921}, "sites": [["K", "4c", 0.2387, 0.25, 0], ["H", "4d", 0.0012, 0.7081, 0.25], ["H", "8e", 0.4187, 0.5674, 0.6766], ["C", "8e", 0.2169, 0.6037, 0.1469], ["C", "8e", 0.4127, 0.5103, 0.2078], ["O", "8e", 0.0102, 0.7057, 0.1738], ["O", "8e", 0.2641, 0.5807, 0.0711]]}}, "notes_on_the_results": {"notes": ["The relaxed crystal is itself among the listed phases, and the Materials Project or the COD lists a sample in its space group.", "No moments survive from a start with parallel spins.", "The band gap is indirect, from the zone-boundary point k = (0.5, 0, 0) to Γ. The least direct gap lies at a point near k = (0.06, 0, 0). Here k is in the reciprocal axes of the conventional cell."]}, "run_times": {"relaxation_and_ground_state": ["The learned potential PET-MAD, first guess at the structure, which DFT may not use (48 atoms): 24 s on 4 vCPUs (AMD EPYC).", "r²SCAN+rVV10 single point, 2 runs (48 atoms): 14 s (80 k-points) and 16 s (16 k-points, spin-polarised) on 16 vCPUs (AMD EPYC).", "r²SCAN+rVV10 relaxation (48 atoms, 16 k-points, 8 steps): 23 s on 16 vCPUs (AMD EPYC).", "r²SCAN+rVV10 single point with band energies, 2 runs (48 atoms, 16 k-points): 10 s (bands at 8 k-points) and 16 s (bands at 31 k-points) on 16 vCPUs (AMD EPYC).", "Together these used 23 vCPU-minutes."]}}